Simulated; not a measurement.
{"formula": "SrCaGa4O8", "space_group": "Imm2", "property": "phonon spectrum", "method": {"name": "harmonic phonons by finite displacements in r²SCAN", "program": "The DFT code for the forces and phonopy 4.13 for the interpolation, with our own scripts for the force constants and sums", "known_error": "In our tests of r²SCAN on insulators without moments, the highest optical frequency at Γ, without any longitudinal shift, was typically 1.3% from the measured one (91 crystals) and the entropy at 298 K 1.2% (62), with nine in ten within about 6 and 4%, but one soft polar mode was 30% too low."}, "notes": ["The force constants are from frozen waves at 10 distinct wavevectors, on a superlattice that is at least 16 Å across.", "The LO–TO splitting is from Born charges and ε∞ found by perturbation theory with r²SCAN.", "The optical frequencies at Γ are without the shift of the longitudinal modes.", "The sums over the modes are given whether or not the crystal survives to each temperature, and leave out anharmonicity and thermal expansion.", "An instability between the calculated wavevectors could be missed, as could a weak one to a uniform strain.", "The Debye temperature is that of a Debye spectrum with the same mean frequency, and can lie far from the usual one, which rests on the sound waves.", "The dispersion's lines are in the reciprocal axes of the conventional cell, and run from Γ up to the wave that doubles the primitive cell. A point with * is interpolated, which is least sure for the lowest branches, and can make a real mode imaginary. At ζ = 0 the longitudinal modes have their shift for that direction.", "Wavevectors q are in the reciprocal axes of the conventional cell. After ≡ comes the shortest equivalent one.", "The remaining notes are on the crystal's structure and ground state.", "The gap in r²SCAN is typically 20 to 30% too narrow, by our tests."], "values": {"has_imaginary_modes": false, "highest_frequency_cm-1": 825, "optical_frequencies_at_gamma_cm-1": [65, 96, 104, 128, 128, 135, 139, 148, 161, 177, 192, 210, 224, 225, 240, 241, 263, 267, 270, 294, 319, 341, 350, 421, 427, 498, 524, 539, 551, 555, 572, 644, 648, 659, 669, 675, 697, 787, 795], "highest_longitudinal_frequency_at_gamma_cm-1": 825, "frequencies_at_zone_boundary_cm-1": {"q = (0, 0, 1) ≡ (0, 1, 0)": [31, 50, 63, 87, 96, 96, 117, 119, 128, 148, 168, 175, 187, 203, 214, 216, 239, 247, 263, 267, 272, 278, 282, 294, 296, 391, 413, 439, 504, 509, 526, 534, 577, 613, 642, 652, 662, 667, 716, 722, 776, 809], "q = (0, 1/2, 1/2)": [45, 68, 86, 95, 98, 104, 116, 124, 139, 144, 151, 163, 166, 191, 197, 208, 221, 222, 238, 260, 270, 279, 294, 310, 350, 367, 425, 437, 500, 537, 538, 562, 568, 610, 633, 643, 664, 668, 719, 720, 784, 794], "q = (1/2, 0, 1/2)": [60, 72, 77, 79, 100, 107, 107, 121, 136, 138, 149, 158, 163, 180, 189, 203, 221, 235, 251, 255, 282, 284, 303, 317, 328, 374, 420, 435, 528, 529, 532, 538, 592, 605, 633, 636, 668, 672, 710, 716, 786, 800], "q = (1/2, 1/2, 0)": [62, 68, 73, 77, 93, 103, 111, 120, 125, 149, 157, 170, 193, 195, 205, 215, 230, 237, 242, 270, 273, 276, 280, 313, 349, 386, 417, 428, 507, 517, 531, 551, 574, 593, 653, 657, 662, 666, 703, 707, 791, 812]}, "dispersion_cm-1": {"(ζ, 0, 0)": {"ζ = 0": [0, 0, 0, 65, 104, 116, 128, 135, 139, 143, 148, 161, 177, 207, 210, 224, 225, 240, 248, 263, 270, 270, 294, 341, 350, 374, 421, 427, 498, 539, 548, 551, 555, 588, 644, 648, 659, 675, 697, 701, 795, 825], "ζ = 1/2*": [47, 53, 64, 84, 90, 105, 108, 113, 122, 137, 161, 171, 190, 196, 197, 229, 233, 255, 256, 262, 265, 274, 286, 318, 336, 385, 417, 430, 503, 522, 535, 544, 570, 600, 645, 649, 665, 671, 700, 710, 789, 818], "ζ = 1": [31, 50, 63, 87, 96, 96, 117, 119, 128, 148, 168, 175, 187, 203, 214, 216, 239, 247, 263, 267, 272, 278, 282, 294, 296, 391, 413, 439, 504, 509, 526, 534, 577, 613, 642, 652, 662, 667, 716, 722, 776, 809]}, "(0, ζ, 0)": {"ζ = 0": [0, 0, 0, 89, 96, 104, 128, 128, 135, 139, 152, 177, 186, 192, 210, 225, 227, 240, 241, 264, 267, 270, 294, 319, 341, 395, 421, 427, 498, 524, 539, 555, 572, 585, 644, 659, 669, 675, 697, 736, 787, 795], "ζ = 1/2*": [49, 53, 73, 77, 102, 103, 110, 127, 134, 137, 163, 177, 182, 199, 219, 225, 237, 242, 244, 246, 264, 272, 298, 306, 326, 392, 417, 434, 500, 522, 523, 557, 565, 600, 647, 660, 664, 667, 706, 730, 779, 803], "ζ = 1": [31, 50, 63, 87, 96, 96, 117, 119, 128, 148, 168, 175, 187, 203, 214, 216, 239, 247, 263, 267, 272, 278, 282, 294, 296, 391, 413, 439, 504, 509, 526, 534, 577, 613, 642, 652, 662, 667, 716, 722, 776, 809]}, "(0, 0, ζ)": {"ζ = 0": [0, 0, 0, 65, 96, 114, 128, 128, 139, 148, 149, 161, 177, 192, 215, 224, 225, 241, 252, 263, 267, 278, 296, 319, 341, 350, 427, 458, 498, 524, 543, 551, 572, 607, 644, 648, 659, 669, 697, 740, 787, 795], "ζ = 1/2*": [60, 65, 67, 83, 102, 105, 116, 123, 126, 135, 143, 162, 170, 180, 206, 218, 225, 227, 255, 256, 259, 270, 312, 317, 325, 377, 422, 440, 508, 527, 541, 556, 572, 617, 631, 638, 665, 667, 715, 723, 784, 794], "ζ = 1": [31, 50, 63, 87, 96, 96, 117, 119, 128, 148, 168, 175, 187, 203, 214, 216, 239, 247, 263, 267, 272, 278, 282, 294, 296, 391, 413, 439, 504, 509, 526, 534, 577, 613, 642, 652, 662, 667, 716, 722, 776, 809]}}, "density_of_states": {"bin_width_cm-1": 50, "percent_of_modes": [1, 11, 13, 10, 11, 10, 5, 2, 5, 0, 8, 4, 6, 6, 5, 3, 2]}, "mean_frequency_cm-1": 350, "mean_frequency_by_element_cm-1": {"Sr": 99, "Ca": 216, "Ga": 255, "O": 446}, "debye_temperature_of_the_mean_frequency_K": 672, "widest_gap_cm-1": 40, "branch_groups": [{"branches": 26, "range_cm-1": [0, 395], "kinetic_energy_percent": {"O": 40, "Ga": 38, "Sr": 12, "Ca": 11}}, {"branches": 2, "range_cm-1": [413, 458], "kinetic_energy_percent": {"O": 75, "Ga": 24}}, {"branches": 6, "range_cm-1": [498, 620], "kinetic_energy_percent": {"O": 83, "Ga": 17}}, {"branches": 4, "range_cm-1": [631, 675], "kinetic_energy_percent": {"O": 89, "Ga": 11}}, {"branches": 2, "range_cm-1": [697, 740], "kinetic_energy_percent": {"O": 91}}, {"branches": 2, "range_cm-1": [776, 825], "kinetic_energy_percent": {"O": 94}}], "zero_point_energy_meV_per_atom": 65.1, "vibrational_free_energy_meV_per_atom": {"50 K": 65, "100 K": 63, "200 K": 52, "298 K": 33, "600 K": -60, "1000 K": -239}, "vibrational_entropy_J_per_K_mol_atoms": {"50 K": 1.9, "100 K": 6.3, "200 K": 14.8, "298 K": 21.7, "600 K": 36.7, "1000 K": 48.8}, "isochoric_heat_capacity_J_per_K_mol_atoms": {"50 K": 3.9, "100 K": 9.1, "200 K": 15.5, "298 K": 19.1, "600 K": 23.1, "1000 K": 24.2}, "isochoric_specific_heat_at_298_K_J_per_g_K": 0.5, "mean_on_site_force_constant_N_per_m": {"Sr": 65, "Ca": 125, "Ga": 391, "O": 235}, "rms_displacement_along_one_axis_at_298_K_Å": {"Sr": 0.113, "Ca": 0.09, "Ga": 0.079, "O": 0.11}, "rms_displacement_along_one_axis_at_0_K_Å": {"Sr": 0.048, "Ca": 0.049, "Ga": 0.038, "O": 0.061}, "rms_displacement_by_axis_at_298_K_Å": {"Sr": {"a": 0.103, "b": 0.122, "c": 0.115}, "Ca": {"a": 0.093, "b": 0.088, "c": 0.088}, "Ga": {"a": 0.085, "b": 0.074, "c": 0.076}, "O": {"a": 0.115, "b": 0.113, "c": 0.101}}}, "structure": {"cell": {"a": 8.07, "b": 9.107, "c": 5.145}, "sites": [["Sr", "2a", 0, 0, 0], ["Ca", "2b", 0, 0.5, 0.4374], ["Ga", "8e", 0.2124, 0.333, 0.9683], ["O", "4c", 0.1871, 0, 0.5943], ["O", "4d", 0, 0.3252, 0.0955], ["O", "8e", 0.2104, 0.3398, 0.6103]], "relaxed_in": "r²SCAN", "starting_structure": "a calculated one, made by putting other elements into a structure from the Materials Project or the Crystallography Open Database and relaxing it with the learned potential PET-OMat"}, "ground_state": {"method": "r²SCAN", "program": "dft", "energy_above_hull_meV_per_atom": 12, "magnetic_order": "none"}, "notes_on_the_results": {"notes": ["The zone's boundary is listed only where a wave doubles the cell. The softest mode there has 50% of its kinetic energy on O and 39% on Ga. O moves furthest."]}, "run_times": {"this_property": ["r²SCAN single point, 25 runs (14 atoms, 96 k-points): 20 to 45 s each on 4 vCPUs (Intel Xeon), summing to 13 min.", "r²SCAN single point, 183 runs: from 14 s (28 atoms, 48 k-points) to 2.4 min (84 atoms, 16 k-points) on 16 vCPUs, summing to 2.3 h.", "r²SCAN DFPT permittivity and Born charges with their ground state (14 atoms, 45 k-points, further k-points of its own for the field's response): 14 s on 16 vCPUs (AMD EPYC).", "phonopy, phonon spectrum and thermal properties from given force constants (14 atoms): 5 s on 4 vCPUs (AMD EPYC).", "phonopy, phonon density of states from given force constants (14 atoms): 4 s on 4 vCPUs (AMD EPYC).", "phonopy, phonon dispersion from given force constants (14 atoms): 2 s on 4 vCPUs (AMD EPYC).", "Together these used 38 vCPU-hours."]}}